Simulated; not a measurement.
{"formula": "Sr8Pd3Pt2", "space_group": "Cmmm", "property": "plasma frequency and Fermi velocity", "method": {"name": "r²SCAN", "program": "The DFT code and BoltzTraP2 26.3.1", "known_error": "In our tests on 28 metals, its plasma frequencies missed the measured ones by 13% in the median and were mostly too high, most of all in the magnets Fe and FeSn, at 1.7 and 2.6 times the measured."}, "notes": ["BoltzTraP2 interpolated the bands from 12673 irreducible k-points. The sums over the Fermi surface are at 300 K, without spin–orbit coupling. The plasma frequency is Drude's, unscreened. All electrons are taken to have one mean free path λ, which isn't calculated. Correlations that make electrons heavier are left out."], "structure": {"cell": {"a": 10.468, "b": 14.8, "c": 5.21}, "sites": [["Sr", "4i", 0, 0.1268, 0], ["Sr", "4i", 0, 0.3754, 0], ["Sr", "8q", 0.2477, 0.3743, 0.5], ["Pd", "2c", 0.5, 0, 0.5], ["Pd", "4g", 0.2516, 0, 0], ["Pt", "4j", 0, 0.249, 0.5]], "relaxed_in": "r²SCAN", "starting_structure": "a calculated one from the Alexandria database"}, "values": {"plasma_frequency_eV": 1.58, "rms_fermi_velocity_1e5_m_per_s": 4.58, "resistivity_times_mean_free_path_1e-16_ohm_m2": 94.0, "lowest_plasma_frequency_eV": 1.54, "highest_plasma_frequency_eV": 1.64, "resistivity_times_mean_free_path_along_best_axis_1e-16_ohm_m2": 89.8, "resistivity_times_mean_free_path_along_worst_axis_1e-16_ohm_m2": 96.6}, "ground_state": {"method": "r²SCAN", "program": "dft", "energy_above_hull_meV_per_atom": 40, "magnetic_order": "none"}, "notes_on_the_results": {"notes": ["The plasma frequency is 1.64 eV along c, 1.57 along a and 1.54 along b, with a root mean square of 1.58. On their own k-mesh, these sums have 0.14 states per eV and atom at the Fermi level.", "The resistivity times λ is 89.8 × 10⁻¹⁶ Ω m² along c, 96.0 along b and 96.6 along a, with a harmonic mean of 94.0."]}, "run_times": {"this_property": ["r²SCAN single point with band energies, 29 runs (13 atoms, 120 k-points): from 10 s (bands at 45 k-points) to 62 s (bands at 1,056 k-points) on 16 vCPUs (AMD EPYC), summing to 22 min.", "BoltzTraP2, band interpolation and Boltzmann transport, 5 runs (13 atoms, 7 bands): from 2 s (45 irreducible k-points) to 14 s (1,547 irreducible k-points) on 4 vCPUs (AMD EPYC), summing to 25 s.", "BoltzTraP2, band interpolation and Boltzmann transport, 2 runs (13 atoms, 7 bands): 55 s (4,394 irreducible k-points) and 9.8 min (12,673 irreducible k-points) on 32 vCPUs (AMD EPYC).", "Together these used 12 vCPU-hours."]}}